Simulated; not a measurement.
{"formula": "IrSe2", "space_group": "Pnma", "property": "Seebeck coefficient against doping and temperature", "of": {"carriers": "electrons"}, "method": {"name": "Boltzmann equation at a constant relaxation time, on HSE06's bands with spin–orbit coupling, as our own script fitted them to its levels and r²SCAN's", "program": "The DFT code and BoltzTraP2 26.3.1", "known_error": "In our tests on five undoped semimetals at 300 K, it had the wrong sign in two, and missed the measured coefficients by 8 to 79 μV/K, while it gave another, Fe₂VAl, a false gap of about 1 eV. In later tests with the DFT code on ScAs and WSi₂, whose bands overlap by over 1 eV, it had the right signs, and missed their small coefficients by up to 7 μV/K. Our only test on a doped crystal whose bands overlap by over 0.1 eV in r²SCAN was Cu₃SbSe₄, which is really a semiconductor, and there it missed measured coefficients by up to 370 μV/K."}, "notes": ["BoltzTraP2 interpolated the bands from 738 k-points that symmetry leaves distinct, and misses further points near the edges by about 4 meV.", "Each mass is that of one parabolic band with as many electrons and the same conductivity or Seebeck coefficient. Those are of the electrons alone, and count the undoped crystal's own among them.", "The values without an axis are for grains of all orientations side by side.", "While one sign of carrier conducts, the coefficient depends on how the relaxation time changes with energy, and not on its length. The second set of values has scattering in proportion to the density of states, which in doped crystals missed measurements by more, nearly always falling short, and sometimes had the wrong sign. Among undoped semimetals it had the measured sign in CoSi, NbP, NbAs, TaAs and ScAs, but on r²SCAN's bands not in Fe₂VAl.", "Doping only moves the Fermi level in the static crystal's bands, which is crude at 10²¹ per cm³. Phonon drag and polarons are left out, and whether the crystal can be so doped or so heated isn't calculated.", "The remaining notes are on the crystal's structure and ground state.", "A crystal with this formula and space group has been made, but this one began from another, predicted structure, and needn't have the same arrangement of atoms."], "caution": "Some of these results are doubtful; see the notes after them.", "structure": {"cell": {"a": 12.444, "b": 3.746, "c": 5.115}, "sites": [["Ir", "4c", 0.1348, 0.25, 0.0278], ["Se", "4c", 0.3088, 0.25, 0.8066], ["Se", "4c", 0.4475, 0.25, 0.2707]], "relaxed_in": "r²SCAN", "starting_structure": "a calculated one from the Alexandria database"}, "values": {"net_doping_per_cm3": [1e+18, 1e+19, 1e+20, 1e+21], "seebeck_coefficient_microvolt_per_K": {"300 K": [37, 37, 32, -28], "600 K": [38, 38, 34, -21], "900 K": [34, 34, 30, -10]}, "seebeck_coefficient_with_scattering_by_density_of_states_microvolt_per_K": {"300 K": [32, 31, 26, -26], "600 K": [29, 29, 25, -14], "900 K": [21, 21, 19, -6]}, "seebeck_coefficient_by_axis_microvolt_per_K": {"a": {"300 K": [57, 56, 52, -21], "600 K": [67, 66, 63, 5], "900 K": [70, 70, 67, 30]}, "b": {"300 K": [28, 28, 25, -31], "600 K": [20, 20, 16, -33], "900 K": [5, 4, 1, -31]}, "c": {"300 K": [-22, -22, -26, -36], "600 K": [-28, -29, -34, -57], "900 K": [-29, -29, -34, -69]}}, "conductivity_over_relaxation_time_1e18_per_ohm_m_s": {"300 K": [50, 50, 47, 48], "600 K": [59, 59, 58, 56], "900 K": [69, 68, 68, 65]}, "conductivity_over_relaxation_time_by_axis_1e18_per_ohm_m_s": {"a": {"300 K": [72, 72, 67, 57], "600 K": [89, 89, 85, 70], "900 K": [100, 100, 100, 84]}, "b": {"300 K": [62, 62, 60, 61], "600 K": [70, 70, 69, 73], "900 K": [79, 79, 79, 83]}, "c": {"300 K": [15, 15, 15, 24], "600 K": [18, 18, 19, 25], "900 K": [22, 22, 23, 28]}}, "undoped_seebeck_coefficient_microvolt_per_K": {"300 K": 37, "600 K": 38, "900 K": 34}, "undoped_seebeck_coefficient_with_scattering_by_density_of_states_microvolt_per_K": {"300 K": 32, "600 K": 29, "900 K": 21}, "undoped_seebeck_coefficient_by_axis_microvolt_per_K": {"a": {"300 K": 57, "600 K": 67, "900 K": 70}, "b": {"300 K": 28, "600 K": 20, "900 K": 5}, "c": {"300 K": -22, "600 K": -28, "900 K": -29}}, "undoped_conductivity_over_relaxation_time_1e18_per_ohm_m_s": {"300 K": 50, "600 K": 59, "900 K": 69}, "undoped_conductivity_over_relaxation_time_by_axis_1e18_per_ohm_m_s": {"a": {"300 K": 73, "600 K": 89, "900 K": 100}, "b": {"300 K": 62, "600 K": 70, "900 K": 79}, "c": {"300 K": 15, "600 K": 18, "900 K": 22}}, "undoped_carriers_of_each_sign_per_cm3": {"300 K": 4.2e+20, "600 K": 5.4e+20, "900 K": 7e+20}, "fermi_level_above_the_conduction_band_bottom_eV": {"300 K": [0.22, 0.22, 0.23, 0.32], "600 K": [0.22, 0.22, 0.23, 0.32], "900 K": [0.22, 0.22, 0.23, 0.32]}, "conductivity_mass_in_electron_masses": {"300 K": [0.55, 0.55, 0.56, 0.66], "600 K": [0.6, 0.61, 0.61, 0.7], "900 K": [0.68, 0.68, 0.69, 0.77]}, "seebeck_mass_in_electron_masses": {"300 K": [1.2, 1.2, 1.2, 1.6], "600 K": [1.3, 1.3, 1.3, 1.5], "900 K": [1.3, 1.3, 1.3, 1.4]}, "highest_power_factor_over_relaxation_time_1e10_W_per_m_K2_s": {"300 K": 3.7, "600 K": 2.4, "900 K": 0.68}, "doping_at_that_power_factor_per_cm3": {"300 K": 1e+21, "600 K": 1e+21, "900 K": 1e+21}, "seebeck_coefficient_at_that_power_factor_microvolt_per_K": {"300 K": -28, "600 K": -21, "900 K": -10}, "overlap_of_these_bands_eV": 0.33}, "ground_state": {"method": "r²SCAN", "program": "dft", "energy_above_hull_meV_per_atom": 33, "magnetic_order": "none"}, "notes_on_the_results": {"notes": ["The bands are r²SCAN's, corrected by a fit to HSE06's own levels at 50 k-points. Near the edges the fit misses a point that is left out of it by about 14 meV, on average.", "The bands have an overlap of 0.33 eV, against an overlap of 0.30 eV in r²SCAN with spin–orbit coupling. A narrow gap or an overlap can change much with the method, and these results with it. HSE06 was made self-consistent on a thin k-mesh, which can widen a narrow gap by about 0.05 eV.", "Within 0.3 eV of their bottom, the conduction bands have minima at a point near k = (0.5, 0.5, 0.44) (2 valleys). Here k is in the reciprocal axes of the conventional cell. Near the valence band's top the fit misses one of HSE06's own levels by 28 meV. Valleys with a barrier of under 15 meV between them count as one.", "If the real crystal has a gap, even HSE06 may leave it too narrow or closed, since the structure was relaxed without one, which can move the bonds that set it.", "The undoped crystal's own electrons and holes change the coefficient by 10 μV/K or more up to 10²¹ per cm³ at 300 K, up to 10²¹ at 600 K and up to 10²¹ at 900 K, and the second set's often at heavier doping and lower temperature too. Those values, of which some even have their sign reversed, hang on the overlap, and on giving electrons and holes the same relaxation time.", "The undoped values hang on the overlap, and the coefficient above all on the assumption that electrons and holes have the same relaxation time.", "The highest power factor is sought among the dopings of 10¹⁷ to 10²¹ per cm³ that give the coefficient the carriers' own sign, and leave the Fermi level within 0.5 eV of the overlap. At 300, 600 and 900 K it is still rising at one of those limits. At 300, 600 and 900 K its coefficient is under 100 μV/K in size, so the carriers' own conduction of heat would leave a poor thermoelectric.", "The remaining notes are on the crystal's structure and ground state.", "The crystal lies 33 meV per atom above another structure of this formula, a measured one (COD 9009096) in space group Pnma too but with its atoms arranged differently."]}, "run_times": {"this_property": ["r²SCAN+SOC single point with band energies, 16 runs (12 atoms, 240 k-points): from 20 s (bands at 66 k-points) to 96 s (bands at 64 k-points) on 16 vCPUs, summing to 15 min.", "Gaussian-process model of a hybrid's correction to the bands, 4 runs: 2 to 4 s each on 4 vCPUs (AMD EPYC), summing to 11 s.", "HSE06+SOC single point with band energies, 6 runs (12 atoms, 18 k-points, light settings): from 86 s to 2.4 min (both of those: bands at 6 k-points) on 32 vCPUs (Intel Xeon), summing to 12 min.", "BoltzTraP2, band interpolation and Boltzmann transport (12 atoms, 7 bands, 738 irreducible k-points): 14 s on 4 vCPUs (AMD EPYC).", "BoltzTraP2, band interpolation and search for valleys (12 atoms, 7 bands, 738 irreducible k-points): 13 s on 4 vCPUs (AMD EPYC).", "Together these used 10 vCPU-hours."]}}